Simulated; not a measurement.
{"material": "ZrRh₃ on AlGaN₂(0001)", "family": "contacts to nitride semiconductors", "design": {"semiconductor": "AlGaN2", "face": "(0001)", "contact": "ZrRh3"}, "name": "ZrRh₃ on AlGaN₂(0001)", "semiconductor": "AlGaN2", "semiconductor_face": "(0001)", "contact": "ZrRh3", "contact_structure": "relaxed from COD 1539035", "contact_space_group": "Pm-3m", "spin": "none, so any magnetic order is left out", "terminating_element": null, "segregated_element": null, "method": "Periodic cells of alternating semiconductor and contact, each with two interfaces and its own orientation of the contact, which takes the strain. The learned potential PET-MAD chose each cell's endings and arrangement. Our DFT code then relaxed all but the semiconductor's middle in r²SCAN (PAW, 480 eV). A barrier joins r²SCAN's Fermi level to the bulk's HSE06 band edges through the electrostatic potential in that middle, with spin–orbit coupling in the valence edge. It is the named face's, and the interface energy is the mean of that face's and the opposite one's. The interface energy is against the bulk semiconductor and the strained contact, whose strain energy is the learned potential's, at the chemical potentials given, which are in the middle of any range that is left free, and against the pure element for any added atoms. That with no reservoir has each cell at the potentials that favour it least, of those that the two crystals allow with the difference between the two mixed elements held as given. A relaxation has settled once its forces are under 0.12 eV/Å and the next step promises under 0.03 eV, or once they are under 0.35 eV/Å and two steps have gained under 0.03 eV.", "check_against_measurements": {"summary": "This method failed its comparison with measurements on such contacts. Against published electron barriers of 13 contacts on GaN and AlN, it was 1.16 eV off (root mean square), though studies of n-type and p-type layers differ by more than that among themselves. Within one study, the difference between two contacts was 1.00 eV off, which is worse than the 0.42 eV of predicting none. AlGaN₂, BN, most compounds and interface energies are unchecked. That comparison came before the search was made to favour stoichiometric faces, and a rerun of most of its cases was still worse than predicting none. The calculated gaps of GaN and AlN are 3.15 and 5.61 eV, against a measured 3.43 (Liu et al., MRS Proceedings) and 6.02 (Physical Review B 82, 075208, 2010). So these values are this method's, and aren't known to be a real contact's.", "properties": {}}, "notes": ["with one cell, the barrier is that of the arrangement found, and another search could give a different one", "across this face the ordered alloy is a stack of pure planes, and each face is tried with only three of its four endings, so which parent compound's layer the contact meets, and a surplus of up to a plane, needn't be a preference", "on this polar face the barrier is rough, as the potential's slope in the semiconductor's middle is followed in a straight line to the face", "every interface is clean and at 0 K; the search lets the outer 3 to 4 Å of each crystal mix, which for a reactive metal can take up most or all of the contact, as that may be only 11 Å thick", "the search is short and can miss the lowest arrangement, and the barriers have no image lowering or band bending", "the k-mesh is shifted to leave out the zone's centre, so states at a band's very edge aren't sampled; a negative barrier means that the Fermi level lies in the band, and its size is rough", "VASP supplied the band edges' small steps from the k-mesh to the true extrema, and the spin–orbit shift", "the two mixed elements' chemical potentials differ as the energies of formation of AlN and GaN do, or as nearly as the contact allows", "in choosing the cells, any more or less N than a stoichiometric face has was priced at whichever end of the semiconductor's range of chemical potentials favours it least", "AlGaN₂ is an ordered crystal, which stands for the alloy with equal parts", "the search could add or remove outer atoms, so the element that meets the contact needn't be the one that usually ends this face"], "electron_barrier_eV": 2.13, "hole_barrier_eV": 2.06, "hse06_band_gap_eV": 4.18, "interface_energy_J_per_m2": 0.91, "interface_energy_with_no_reservoir_J_per_m2": 2.34, "values_are": "means over the cells", "cells_without_a_result": 0, "barrier_standard_error_eV": 0.27, "barrier_standard_error_is": "from the 0.27 eV by which such a contact's cells usually scatter", "chemical_potentials_against_the_elements_eV": {"Al": -2.6, "Ga": -0.65, "N": -0.65, "Zr": -1.49, "Rh": -0.5}, "cells": [{"contact_face": "(111)", "contact_strains_percent": [-2.0, -2.0], "area_angstrom2": 25.7, "formula": "Al12Ga14N27Rh13Zr7", "electron_barrier_eV": 2.13, "hole_barrier_eV": 2.06, "interface_energy_J_per_m2": 0.91, "rough_electron_barrier_at_the_opposite_face_eV": 1.95, "k_mesh": [6, 6, 1], "largest_force_eV_per_angstrom": 0.087, "relaxation_settled": true, "thickest_mixed_layer_angstrom": 0.0, "contact_atoms": 20, "contact_atoms_over_3.6_angstrom_from_the_semiconductors": 13, "structure_from_the_learned_potential": {"lattice_angstrom": [[0.0, 5.448, 0.0], [-4.718, -2.724, 0.0], [-1.804, -1.651, 34.933]], "species": ["Zr", "Rh", "Rh", "Rh", "Zr", "Zr", "Rh", "N", "N", "N", "Ga", "Ga", "Ga", "N", "N", "N", "Al", "Al", "Al", "N", "N", "N", "Ga", "Ga", "Ga", "N", "N", "N", "Al", "Al", "Al", "N", "N", "N", "Ga", "Ga", "Ga", "N", "N", "N", "Al", "Al", "Al", "N", "N", "N", "Ga", "Ga", "Ga", "N", "N", "N", "Al", "Al", "Al", "N", "N", "N", "Ga", "Zr", "Ga", "Rh", "Rh", "Zr", "Rh", "Zr", "Rh", "Rh", "Rh", "Zr", "Rh", "Rh", "Rh"], "cartesian_positions_angstrom": [[-1.938, 2.044, -14.964], [-4.21, -1.892, -14.938], [-1.895, -0.639, -14.838], [-4.283, 0.738, -14.827], [-0.145, 5.146, -12.681], [-3.332, -0.395, -12.631], [-1.408, 3.014, -12.552], [-4.712, -2.715, -10.54], [-3.152, -0.006, -10.526], [-1.58, 2.709, -10.476], [-3.144, 1.811, -9.864], [-1.574, 4.529, -9.843], [-0.018, 1.81, -9.832], [-3.147, 1.814, -7.908], [-1.571, -0.905, -7.898], [0.001, 1.813, -7.892], [-1.575, 2.724, -7.314], [-3.145, 0.002, -7.314], [0.003, 5.445, -7.312], [-3.146, 0.001, -5.43], [-0.0, -0.0, -5.428], [-1.575, 2.724, -5.43], [-4.719, -0.907, -4.755], [-1.574, 4.541, -4.754], [-3.146, 1.816, -4.753], [-4.718, -0.908, -2.798], [-1.573, 4.54, -2.798], [-3.145, 1.816, -2.798], [-3.145, 0.0, -2.226], [0.0, 0.0, -2.226], [-1.573, 2.724, -2.226], [-3.145, 0.0, -0.334], [0.0, 0.0, -0.334], [-1.573, 2.724, -0.334], [-4.718, -0.908, 0.334], [-1.573, 4.54, 0.334], [-3.145, 1.816, 0.334], [-4.718, -0.908, 2.3], [-1.573, 4.54, 2.3], [-3.145, 1.816, 2.3], [-3.145, 0.0, 2.872], [0.0, 0.0, 2.872], [-1.573, 2.724, 2.872], [-3.144, -0.001, 4.764], [-0.003, -0.001, 4.775], [-1.574, 2.728, 4.774], [-4.714, -0.904, 5.419], [-1.579, 4.544, 5.437], [-3.144, 1.811, 5.42], [-4.709, -0.904, 7.381], [-3.141, 1.805, 7.383], [-1.585, -0.902, 7.431], [-4.701, -2.717, 7.93], [-1.568, 2.706, 7.939], [-3.167, 0.012, 7.996], [-4.648, 2.739, 9.806], [-1.546, 2.653, 9.823], [-3.217, 0.041, 9.946], [-3.101, 1.879, 10.675], [-1.531, 4.522, 10.711], [-0.022, 1.736, 10.7], [-3.708, 3.11, 12.96], [-1.353, 1.77, 12.978], [-3.714, 0.394, 13.265], [-1.368, 4.465, 13.266], [-0.567, 0.463, 15.376], [-0.571, 3.148, 15.483], [-2.926, 1.802, 15.413], [-2.936, -0.943, 15.475], [-2.142, 3.162, 17.771], [-2.148, 0.438, 17.698], [-4.512, -0.946, 17.755], [-4.498, 1.792, 17.703]]}, "structure_relaxed_in_r2scan": {"lattice_angstrom": [[0.0, 5.448, 0.0], [-4.718, -2.724, 0.0], [-1.796, -1.698, 34.966]], "species": ["Zr", "Rh", "Rh", "Rh", "Zr", "Zr", "Rh", "N", "N", "N", "Ga", "Ga", "Ga", "N", "N", "N", "Al", "Al", "Al", "N", "N", "N", "Ga", "Ga", "Ga", "N", "N", "N", "Al", "Al", "Al", "N", "N", "N", "Ga", "Ga", "Ga", "N", "N", "N", "Al", "Al", "Al", "N", "N", "N", "Ga", "Ga", "Ga", "N", "N", "N", "Al", "Al", "Al", "N", "N", "N", "Ga", "Zr", "Ga", "Rh", "Rh", "Zr", "Rh", "Zr", "Rh", "Rh", "Rh", "Zr", "Rh", "Rh", "Rh"], "cartesian_positions_angstrom": [[-1.915, 2.085, -15.004], [-4.192, -1.859, -14.913], [-1.878, -0.601, -14.833], [-4.254, 0.771, -14.831], [-0.132, 5.162, -12.67], [-3.323, -0.364, -12.645], [-1.364, 3.044, -12.55], [-4.718, -2.722, -10.534], [-3.154, -0.014, -10.53], [-1.581, 2.705, -10.466], [-3.147, 1.806, -9.87], [-1.58, 4.522, -9.854], [-0.02, 1.808, -9.844], [-3.151, 1.808, -7.895], [-1.574, -0.907, -7.885], [0.002, 1.808, -7.881], [-1.577, 2.719, -7.321], [-3.147, -0.003, -7.314], [0.0, 5.441, -7.314], [-3.146, -0.002, -5.42], [-0.0, -0.004, -5.42], [-1.575, 2.721, -5.425], [-4.72, -0.91, -4.761], [-1.574, 4.537, -4.761], [-3.146, 1.814, -4.759], [-4.718, -0.908, -2.798], [-1.573, 4.54, -2.798], [-3.145, 1.816, -2.798], [-3.145, 0.0, -2.226], [0.0, 0.0, -2.226], [-1.573, 2.724, -2.226], [-3.145, 0.0, -0.334], [0.0, 0.0, -0.334], [-1.573, 2.724, -0.334], [-4.718, -0.908, 0.334], [-1.573, 4.54, 0.334], [-3.145, 1.816, 0.334], [-4.718, -0.908, 2.3], [-1.573, 4.54, 2.3], [-3.145, 1.816, 2.3], [-3.145, 0.0, 2.872], [0.0, 0.0, 2.872], [-1.573, 2.724, 2.872], [-3.144, 0.002, 4.758], [-0.003, 0.002, 4.767], [-1.574, 2.73, 4.764], [-4.716, -0.901, 5.423], [-1.579, 4.545, 5.439], [-3.145, 1.815, 5.424], [-4.714, -0.895, 7.376], [-3.143, 1.816, 7.377], [-1.584, -0.897, 7.409], [-4.704, -2.709, 7.938], [-1.572, 2.716, 7.957], [-3.167, 0.018, 7.997], [-4.656, 2.752, 9.804], [-1.554, 2.683, 9.834], [-3.208, 0.046, 9.913], [-3.106, 1.875, 10.714], [-1.53, 4.557, 10.714], [-0.018, 1.761, 10.719], [-3.723, 3.074, 12.955], [-1.357, 1.703, 12.98], [-3.709, 0.36, 13.32], [-1.386, 4.381, 13.273], [-0.542, 0.441, 15.34], [-0.552, 3.13, 15.517], [-2.898, 1.796, 15.433], [-2.906, -0.964, 15.5], [-2.12, 3.14, 17.8], [-2.118, 0.416, 17.715], [-4.494, -0.977, 17.752], [-4.478, 1.777, 17.722]]}}], "notes_on_the_results": {"notes": ["the search could add or remove atoms at the chemical potentials given, as if from a reservoir, and the interface energy includes what that gained; had the two crystals been their only source, with pure elements left over or the alloy's proportions shifted, the same cells would give 2.34 J/m², or less if those elements reacted in turn"]}, "run_times": ["structure search with the learned potential PET-MAD, 2 runs (73 to 131 atoms): 462 to 889 s each on 16 vCPUs (AMD EPYC, Intel Xeon).", "r²SCAN relaxation in our DFT code (73 atoms): 124 s on 16 vCPUs (AMD EPYC).", "r²SCAN single point in our DFT code (73 atoms): 194 s on 16 vCPUs (AMD EPYC)."]}